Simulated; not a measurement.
{"formula": "RbMnPaN3", "space_group": "P2_1/m", "property": "band gap", "method": {"name": "HSE06, without phonons or spin–orbit coupling, but for the values that name the coupling", "program": "dft", "known_error": "In our tests on 44 magnetic insulators of 3d metals, HSE06 missed the measured gap, mostly an edge of absorption, by 0.7 eV on average, and was usually too wide."}, "notes": ["That is with the moments along c, and is only an estimate, since a magnet's band edges may be other states in the two methods.", "Coordinates of k are in the reciprocal axes of the conventional cell.", "The remaining notes are on the crystal's structure and ground state.", "Few compounds of Pa have been made, so a missing competing phase is likelier than usual.", "r²SCAN can choose the wrong magnetic order, or give one to a crystal that really has none."], "values": {"band_gap_eV": 2.49, "gap_type": "direct", "valence_top_at": "zone-boundary point k = (0, 0, 0.5)", "conduction_bottom_at": "zone-boundary point k = (0, 0, 0.5)", "least_direct_gap_eV": 2.49, "band_gap_with_spin_orbit_eV": 2.49}, "structure": {"cell": {"a": 8.01, "b": 3.618, "c": 8.405, "beta": 106.16}, "sites": [["Rb", "2e", 0.192, 0.25, 0.2116], ["Mn", "2e", 0.0749, 0.25, 0.6036], ["Pa", "2e", 0.658, 0.25, 0.1512], ["N", "2e", 0.1649, 0.25, 0.8388], ["N", "2e", 0.5266, 0.25, 0.8773], ["N", "2e", 0.8586, 0.25, 0.43]], "relaxed_in": "r²SCAN", "starting_structure": "a calculated one from the Alexandria database"}, "ground_state": {"method": "r²SCAN", "program": "dft", "energy_above_hull_meV_per_atom": 28, "band_gap_eV": 1.33, "band_gap_with_spin_orbit_eV": 1.33, "magnetic_order": "antiferromagnetic"}, "notes_on_the_results": {"notes": ["Spin–orbit coupling doesn't change the gap in r²SCAN on this structure, and so is taken not to change HSE06's."]}, "run_times": {"this_property": ["HSE06 single point with band energies (12 atoms, 48 k-points, bands at 8 k-points, spin-polarised): 5.9 min on 16 vCPUs (Intel Xeon)."]}}